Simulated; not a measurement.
{"series": "Wet etching by H₂F₃⁻, with 3 further water molecules: Si–NHSiH₃, with NH₂ or OSiH₃ on the centre", "what_changes": "the number of OSiH₃ groups on the centre", "about": "These values are gathered from the members' own records, and the series may have further members that aren't given here. A pair of members is compared in the methods that have both. The methods disagree on it if two put it in opposite orders, each by more than any stated margin, and it's otherwise too close to tell if one is within that margin. Signs are counted likewise. A percentage is null where the mean size is within the margin. Agreement between methods doesn't show that they're right.", "quantities": [{"quantity": "the free-energy barrier at 25 °C, in kJ/mol, as the largest rise from the separate reactants, their complex or an intermediate", "methods_and_checks": ["Each cluster is a free molecule, whose name gives the bond that breaks after a dash, or as atoms 1 and 2 of its SMILES, and one step's rate isn't a film's etch rate. The functionals' values are def2-TZVPD single points by PySCF 2.15.1, in SMD water unless another continuum is named, on B3LYP-D4's structures, which a learned potential proposed, and with B3LYP-D4's vibrations. Any CCSD(T) is Psi4 1.11's DLPNO, with MP2's correction to the basis limit and ωB97M-V's solvation. The separate reactants are the cluster alone, and the etchant with its waters, each at 1 mol/L but for water, which is pure. Every method's barrier is along the path whose top is the lowest found by ωB97M-V, though it may start from a minimum beside that path, and every method's highest free energy is on that same path, which needn't be the lowest by the other methods. These calculations missed their check against measurements. ωB97M-V's barriers are 13 kJ/mol (17%) off on average for molecules in water, and order 49 of 53 clearly different pairs rightly, but its differences are about as far off as the measured ones are large. Against films' etch rates it's 27 kJ/mol (30%) off for Si, Ge and their compounds, and 44 (54%) too low for metals' oxides. It orders only 24 of 35 clear pairs of films rightly, and wrongly makes nitride faster than silica in dilute HF, and Ge slower than Si in H₂O₂."]}, {"quantity": "the path's highest free energy above the separate reactants at 25 °C, in kJ/mol", "methods_and_checks": ["Each cluster is a free molecule, whose name gives the bond that breaks after a dash, or as atoms 1 and 2 of its SMILES, and one step's rate isn't a film's etch rate. The functionals' values are def2-TZVPD single points by PySCF 2.15.1, in SMD water unless another continuum is named, on B3LYP-D4's structures, which a learned potential proposed, and with B3LYP-D4's vibrations. Any CCSD(T) is Psi4 1.11's DLPNO, with MP2's correction to the basis limit and ωB97M-V's solvation. The separate reactants are the cluster alone, and the etchant with its waters, each at 1 mol/L but for water, which is pure. Every method's barrier is along the path whose top is the lowest found by ωB97M-V, though it may start from a minimum beside that path, and every method's highest free energy is on that same path, which needn't be the lowest by the other methods. These calculations missed their check against measurements. ωB97M-V's barriers are 13 kJ/mol (17%) off on average for molecules in water, and order 49 of 53 clearly different pairs rightly, but its differences are about as far off as the measured ones are large. Against films' etch rates it's 27 kJ/mol (30%) off for Si, Ge and their compounds, and 44 (54%) too low for metals' oxides. It orders only 24 of 35 clear pairs of films rightly, and wrongly makes nitride faster than silica in dilute HF, and Ge slower than Si in H₂O₂."], "members": [{"member": "Si(OSiH₃)(NH₂)₂–NHSiH₃", "ωB97M-V": 27.5, "PBE0-D3(BJ)": 31.3, "r²SCAN-D4": 22.4, "LC-ωPBE-D3(BJ)": 31.0, "ωB97M-V in C-PCM": 45.3}, {"member": "Si(OSiH₃)₂(NH₂)–NHSiH₃", "ωB97M-V": 22.1, "PBE0-D3(BJ)": 32.3, "r²SCAN-D4": 17.7, "LC-ωPBE-D3(BJ)": 29.5, "ωB97M-V in C-PCM": 43.9}, {"member": "Si(OSiH₃)₃–NHSiH₃", "ωB97M-V": 50.8, "PBE0-D3(BJ)": 60.0, "r²SCAN-D4": 43.4, "LC-ωPBE-D3(BJ)": 59.1, "ωB97M-V in C-PCM": 63.2}], "agreement": {"margin": 4.0, "all methods": {"on_each_member's_sign": {"agree": 3, "disagree": 0}, "on_each_pair's_order": {"agree": 2, "disagree": 0, "too_close_to_tell": 1}}, "PBE0-D3(BJ) against ωB97M-V": {"on_each_member's_sign": {"agree": 3, "disagree": 0}, "on_each_pair's_order": {"agree": 2, "disagree": 0, "too_close_to_tell": 1}, "mean_difference": 7.73, "mean_absolute_difference_as_percent_of_the_mean_size": 23.1, "mean_absolute_difference_in_changes_between_members_as_percent_of_their_mean_size": 22.3}, "r²SCAN-D4 against ωB97M-V": {"on_each_member's_sign": {"agree": 3, "disagree": 0}, "on_each_pair's_order": {"agree": 3, "disagree": 0}, "mean_difference": -5.63, "mean_absolute_difference_as_percent_of_the_mean_size": 16.8, "mean_absolute_difference_in_changes_between_members_as_percent_of_their_mean_size": 10.5}, "LC-ωPBE-D3(BJ) against ωB97M-V": {"on_each_member's_sign": {"agree": 3, "disagree": 0}, "on_each_pair's_order": {"agree": 2, "disagree": 0, "too_close_to_tell": 1}, "mean_difference": 6.4, "mean_absolute_difference_as_percent_of_the_mean_size": 19.1, "mean_absolute_difference_in_changes_between_members_as_percent_of_their_mean_size": 16.7}, "ωB97M-V in C-PCM against ωB97M-V": {"on_each_member's_sign": {"agree": 3, "disagree": 0}, "on_each_pair's_order": {"agree": 2, "disagree": 0, "too_close_to_tell": 1}, "mean_difference": 17.3, "mean_absolute_difference_in_changes_between_members_as_percent_of_their_mean_size": 32.8}}}]}